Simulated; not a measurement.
{"formula": "Co4RhAl5", "space_group": "P4/mmm", "property": "Bader charges", "method": {"name": "r²SCAN, with Bader's analysis of the density", "program": "our DFT code", "known_error": "In our tests on over 100 crystals, our DFT code's and VASP's mean charges of an element differed by 0.01 e in the median, and by about 0.3 e at most, in perchlorates, where our DFT code's match a calculation with all the electrons."}, "notes": ["Sites are numbered by element in the order of the structure's list, and are given only where an element's atoms differ by 0.05 e or more.", "A Bader charge is not an oxidation state: in a salt it's usually smaller, and in an alloy it also counts how the atoms share the space.", "Our own script averages the atoms' charges, and gives any maximum of the density on a bond between two like atoms of a non-metal or metalloid to those atoms.", "Electrons between the atoms, as in an electride, count as an atom's unless the density has a maximum there.", "The remaining notes are on the crystal's structure and ground state.", "r²SCAN puts the magnetic metals Cr, Fe and Co too low in energy beside many of their compounds, so one that has been made can seem unstable, most of all where that element is among its competing phases.", "r²SCAN can give a metal moments that are too large, or that the real one lacks, and can choose the wrong order."], "values": {"mean_charges_e": {"Co": -1.99, "Rh": -2.14, "Al": 2.02}, "charges_of_unlike_sites_e": {"Al1": 1.98, "Al2": 2.07, "Al3": 1.99}, "mean_basin_volumes_Å3": {"Co": 17.9, "Rh": 20.9, "Al": 5.0}}, "structure": {"cell": {"a": 2.88, "c": 14.176}, "sites": [["Co", "2g", 0, 0, 0.2057], ["Co", "2g", 0, 0, 0.4018], ["Rh", "1a", 0, 0, 0], ["Al", "1d", 0.5, 0.5, 0.5], ["Al", "2h", 0.5, 0.5, 0.109], ["Al", "2h", 0.5, 0.5, 0.3041]], "relaxed_in": "r²SCAN", "starting_structure": "a calculated one from the Alexandria database"}, "ground_state": {"method": "r²SCAN", "program": "our DFT code", "energy_above_hull_meV_per_atom": 8, "magnetic_order": "antiferromagnetic"}, "run_times": {"this_property": ["Our DFT code, r²SCAN single point with Bader charges (20 atoms, 392 k-points, spin-polarised): 58 s on 16 vCPUs (AMD EPYC)."]}}